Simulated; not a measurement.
{"formula": "Sc4W2Ge3C3", "space_group": "C2/c", "property": "electric field gradients and quadrupole couplings", "method": {"name": "r²SCAN", "program": "dft", "known_error": "In our tests on 74 crystals, 83 quadrupole couplings of various elements lay typically 10% from the measured ones, and within 25% four times in five, though small ones can be far off."}, "notes": ["The gradients are for atoms at rest. Vzz is the tensor's principal value of largest size. A coupling is the size of eQVzz/h, for the isotope's tabulated quadrupole moment Q (Stone, IAEA, INDC(NDS)-0833, 2021). A site's number counts its element's sites in the structure's order.", "Spin–orbit coupling is left out, which can move the gradients at and beside W. In our tests it moved some heavy elements' by next to nothing, and Bi's in Bi₂Se₃ by over half.", "We haven't compared a gradient at W with measurement, so the known error doesn't cover it."], "caution": "Some of these results are doubtful; see the notes after them.", "structure": {"cell": {"a": 9.682, "b": 5.627, "c": 13.55, "beta": 103.79}, "sites": [["Sc", "8f", 0.1152, 0.0743, 0.0973], ["Sc", "8f", 0.2128, 0.0897, 0.4024], ["W", "8f", 0.0638, 0.4114, 0.9218], ["Ge", "4e", 0, 0.8572, 0.25], ["Ge", "8f", 0.1393, 0.4485, 0.2485], ["C", "4c", 0.25, 0.25, 0], ["C", "8f", 0.0791, 0.2619, 0.4998]], "relaxed_in": "r²SCAN", "starting_structure": "a calculated one from the Open Quantum Materials Database"}, "values": {"sites": {"Sc1": {"Vzz_1e21_V_per_m2": 1.1, "asymmetry": 0.13, "Vzz_axis": "towards a neighbouring C", "isotope": "45Sc", "quadrupole_coupling_size_MHz": 5.87, "highest_NQR_line_MHz": 1.26}, "Sc2": {"Vzz_1e21_V_per_m2": 0.6, "asymmetry": 0.22, "Vzz_axis": "towards a neighbouring C", "isotope": "45Sc", "quadrupole_coupling_size_MHz": 3.17, "highest_NQR_line_MHz": 0.677}, "W": {"Vzz_1e21_V_per_m2": 7.45, "asymmetry": 0.59}, "Ge1": {"Vzz_1e21_V_per_m2": -16.6, "asymmetry": 0.23, "isotope": "73Ge", "quadrupole_coupling_size_MHz": 78.5, "highest_NQR_line_MHz": 13.0}, "Ge2": {"Vzz_1e21_V_per_m2": -17.5, "asymmetry": 0.09, "isotope": "73Ge", "quadrupole_coupling_size_MHz": 82.8, "highest_NQR_line_MHz": 13.8}, "C1": {"Vzz_1e21_V_per_m2": -1.21, "asymmetry": 0.5}, "C2": {"Vzz_1e21_V_per_m2": -0.64, "asymmetry": 0.46}}}, "ground_state": {"method": "r²SCAN", "program": "dft", "energy_above_hull_meV_per_atom": 0, "magnetic_order": "none"}, "notes_on_the_results": {"notes": ["At W, Ge1, Ge2, C1 and C2, a coarser mesh of k-points may change the gradient by up to a quarter, or by 0.04 × 10²¹ V/m² where it is small."]}, "run_times": {"this_property": ["r²SCAN single point with electric field gradients, 2 runs (24 atoms): 26 s (300 k-points) and 37 s (576 k-points) on 16 vCPUs (AMD EPYC)."]}}